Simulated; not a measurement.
{"formula": "MgAg5Al2", "space_group": "I4/mmm", "property": "Bader charges", "method": {"name": "r²SCAN, with Bader's analysis of the density", "program": "our DFT code", "known_error": "In our tests on over 100 crystals, our DFT code's and VASP's mean charges of an element differed by 0.01 e in the median, and by about 0.3 e at most, in perchlorates, where our DFT code's match a calculation with all the electrons."}, "notes": ["Sites are numbered by element in the order of the structure's list, and are given only where an element's atoms differ by 0.05 e or more.", "A Bader charge is not an oxidation state: in a salt it's usually smaller, and in an alloy it also counts how the atoms share the space.", "Our own script averages the atoms' charges, and gives any maximum of the density on a bond between two like atoms of a non-metal or metalloid to those atoms.", "Electrons between the atoms, as in an electride, count as an atom's unless the density has a maximum there."], "structure": {"cell": {"a": 6.517, "c": 6.311}, "sites": [["Mg", "2a", 0, 0, 0], ["Ag", "2b", 0, 0, 0.5], ["Ag", "8f", 0.25, 0.25, 0.25], ["Al", "4c", 0, 0.5, 0]], "relaxed_in": "r²SCAN", "starting_structure": "a calculated one from the Alexandria database"}, "values": {"mean_charges_e": {"Mg": 1.59, "Ag": -0.7, "Al": 0.97}, "charges_of_unlike_sites_e": {"Ag1": -0.16, "Ag2": -0.84}, "mean_basin_volumes_Å3": {"Mg": 5.8, "Ag": 20.7, "Al": 12.3}}, "ground_state": {"method": "r²SCAN", "program": "our DFT code", "energy_above_hull_meV_per_atom": 34, "magnetic_order": "none"}, "run_times": {"this_property": ["Our DFT code, r²SCAN single point with Bader charges (8 atoms, 9×9×9 k-mesh): 18 s on 4 vCPUs (AMD EPYC)."]}}